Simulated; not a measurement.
{"formula": "MgZnS2", "space_group": "Pna2_1", "property": "surface energy and band edges", "of": {"face": "(1 1 0)", "terminations": ["ZnS, with ZnS at 0.46 Å beneath it as cut", "ZnS, with MgS at 0.43 Å beneath it as cut"]}, "method": {"name": "r²SCAN on a slab, with HSE06 for the band edges that are marked so", "program": "dft", "known_error": "In our tests on ten faces, ionisation energies were on average 0.4 eV off in HSE06 and 0.8 in r²SCAN, and up to 1.1 and 1.7 too low (MgO), and seven faces' affinities 0.3 and 0.4 eV off on average, and up to 0.9 and 1.2; the surface energy is untested."}, "notes": ["The cut breaks 6.1 Zn–S (2.34 to 2.35 Å) and 3.0 Mg–S (2.44 Å) bonds per nm², for the two new faces together.", "The slab's two sides differ, so its energy and stress are their means, and any pair of numbers is in the order of the terminations.", "The slab is bare and stoichiometric. A learned potential (PET-OMat) chose its cut and starting positions, from which r²SCAN relaxed it, with its middle held. A reconstruction may have been missed.", "The remaining notes are on the crystal's structure and ground state.", "The gap in r²SCAN is typically 20 to 30% too narrow, by our tests."], "structure": {"cell": {"a": 6.774, "b": 7.842, "c": 6.363}, "sites": [["Mg", "4a", 0.0871, 0.1236, 0], ["Zn", "4a", 0.0802, 0.6258, 0.0021], ["S", "4a", 0.0743, 0.6183, 0.3703], ["S", "4a", 0.091, 0.1321, 0.3857]], "relaxed_in": "r²SCAN", "starting_structure": "a calculated one from the Alexandria database", "slab": {"atoms": 48, "thickness_A": 15.4, "surface_cell": {"a": 6.36, "b": 10.36, "gamma": 90.0}}}, "values": {"mean_surface_energy_J_per_m2": 0.55, "ionisation_energy_eV": [6.82, 6.54], "electron_affinity_eV": [3.33, 3.05], "ionisation_energy_hse06_eV": [7.24, 6.97], "electron_affinity_hse06_eV": [3.21, 2.94], "mean_tensile_surface_stress_averaged_over_directions_N_per_m": 0.0, "outer_atoms_move_out_from_slab_middle_A": [{"Zn": -0.52, "S": 0.08}, {"Zn": -0.5, "S": 0.08}]}, "ground_state": {"method": "r²SCAN", "program": "dft", "energy_above_hull_meV_per_atom": 23, "magnetic_order": "none"}, "notes_on_the_results": {"notes": ["Another cut of this face gives 0.61 J/m², as the mean of its two sides."]}, "run_times": {"this_property": ["The learned potential PET-OMat, first guess at the structure, which DFT may not use (16 atoms): 8 s on 4 vCPUs (AMD EPYC).", "The learned potential PET-OMat, screening and relaxations of candidate slabs, 3 runs (at most 128 atoms): from 25 s (1 face) to 4.5 min (13 faces) on 16 vCPUs (AMD EPYC), summing to 5.6 min.", "r²SCAN relaxation in a fixed cell, 10 runs (cell with vacuum): from 10 s (32 atoms, 9 k-points, 4 steps) to 41 s (48 atoms, 9 k-points, 5 steps) on 16 vCPUs, summing to 4.1 min.", "r²SCAN single point, 12 runs (cell with vacuum): from 12 s (48 atoms, 8 k-points) to 32 s (48 atoms, 12 k-points) on 16 vCPUs, summing to 4.3 min.", "r²SCAN single point, 8 runs: from 15 s (16 atoms, 48 k-points) to 37 s (32 atoms, 4 k-points, cell with vacuum) on 4 vCPUs (Intel Xeon), summing to 3.5 min.", "r²SCAN single point with band energies, 5 runs (48 atoms, cell with vacuum): from 45 s to 73 s (both of those: 12 k-points, bands at 20 k-points) on 16 vCPUs, summing to 5.2 min.", "r²SCAN single point with band energies, 2 runs (16 atoms, bands at 1 k-point): 10 s (3×3×3 k-mesh) and 11 s (24 k-points) on 4 vCPUs (Intel Xeon).", "HSE06 single point, 6 runs: from 10 s (16 atoms, 3×3×3 k-mesh) to 45 s (32 atoms, 4 k-points, cell with vacuum) on 16 vCPUs, summing to 3.1 min.", "Together these used 6.2 vCPU-hours.", "These runs were for 5 cuts of its faces together."]}}